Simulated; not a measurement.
{"formula": "Ag3In2(PO4)3", "space_group": "C2/c", "property": "phonon spectrum", "method": {"name": "harmonic phonons by finite displacements in r²SCAN", "program": "The DFT code for the forces and phonopy 4.13 for the interpolation, with our own scripts for the force constants and sums", "known_error": "In our tests of r²SCAN on insulators without moments, the highest optical frequency at Γ, without any longitudinal shift, was typically 1.3% from the measured one (91 crystals) and the entropy at 298 K 1.2% (62), with nine in ten within about 6 and 4%, but one soft polar mode was 30% too low."}, "notes": ["The force constants are from frozen waves at 6 distinct wavevectors, on a superlattice that is at least 13 Å across.", "The LO–TO splitting is from Born charges and ε∞ found by perturbation theory with r²SCAN.", "The optical frequencies at Γ are without the shift of the longitudinal modes.", "The sums over the modes are given whether or not the crystal survives to each temperature, and leave out anharmonicity and thermal expansion.", "An instability between the calculated wavevectors could be missed, as could a weak one to a uniform strain.", "The Debye temperature is that of a Debye spectrum with the same mean frequency, and can lie far from the usual one, which rests on the sound waves.", "The dispersion's lines are in the reciprocal axes of the conventional cell, and run from Γ up to the wave that doubles the primitive cell. A point with * is interpolated, which is least sure for the lowest branches, and can make a real mode imaginary. At ζ = 0 the longitudinal modes have their shift for that direction. Only the lowest and the highest modes are listed, and … stands for the rest.", "Wavevectors q are in the reciprocal axes of the conventional cell.", "The remaining notes are on the crystal's structure and ground state.", "r²SCAN puts Cu's and Ag's filled d levels too high, so such a compound's gap is typically 0.8 to 1.5 eV too narrow, and can close."], "structure": {"cell": {"a": 12.635, "b": 12.875, "c": 6.621, "beta": 113.61}, "sites": [["Ag", "4a", 0, 0, 0], ["Ag", "4e", 0, 0.2188, 0.25], ["Ag", "4e", 0, 0.4976, 0.25], ["In", "8f", 0.2276, 0.3439, 0.1533], ["P", "4e", 0, 0.7695, 0.25], ["P", "8f", 0.2401, 0.3986, 0.6371], ["O", "8f", 0.0522, 0.3009, 0.9555], ["O", "8f", 0.0904, 0.1583, 0.7203], ["O", "8f", 0.1386, 0.0727, 0.3344], ["O", "8f", 0.1684, 0.4984, 0.6298], ["O", "8f", 0.1758, 0.3383, 0.4205], ["O", "8f", 0.241, 0.329, 0.8307]], "relaxed_in": "r²SCAN", "starting_structure": "a calculated one from the Materials Project"}, "values": {"has_imaginary_modes": false, "highest_frequency_cm-1": 1151, "optical_frequencies_at_gamma_cm-1": [27, 36, 43, 46, 50, 50, 55, 59, 61, 61, 67, 74, 74, 79, 81, 82, 83, 92, 98, 99, 100, 105, 108, 124, 126, 128, 132, 148, 149, 152, 153, 159, 161, 167, 174, 175, 180, 180, 185, 185, 194, 194, 195, 200, 204, 206, 208, 214, 221, 246, 250, 251, 265, 269, 273, 284, 298, 332, 342, 346, 347, 360, 374, 385, 391, 392, 405, 407, 409, 453, 461, 461, 470, 472, 487, 527, 535, 537, 542, 549, 549, 562, 563, 572, 574, 574, 575, 576, 579, 594, 594, 597, 609, 931, 932, 937, 939, 940, 941, 943, 963, 965, 972, 979, 986, 987, 990, 996, 1007, 1015, 1023, 1045, 1053, 1093, 1096, 1099, 1132], "highest_longitudinal_frequency_at_gamma_cm-1": 1150, "frequencies_at_zone_boundary_cm-1": {"q = (1, 0, 0)": [25, 34, 42, 42, 43, 44, 50, 50, 53, 56, 56, 60, 62, 64, 72, 73, 75, 76, 77, 82, 85, 96, 100, 102, 112, 118, 121, 125, 125, 133, 137, 148, 151, 154, 154, 155, 165, 166, 169, 179, 181, 188, 191, 196, 196, 206, 209, 213, 216, 219, 221, 231, 245, 259, 262, 263, 273, 277, 278, 297, 332, 334, 342, 353, 356, 381, 383, 392, 396, 396, 399, 416, 450, 463, 467, 476, 476, 479, 531, 536, 536, 540, 548, 552, 563, 568, 570, 575, 576, 578, 579, 591, 591, 593, 598, 608, 931, 935, 939, 941, 948, 950, 953, 960, 967, 976, 981, 984, 992, 995, 1005, 1010, 1040, 1040, 1041, 1061, 1074, 1099, 1102, 1151], "q = (1/2, 1/2, 0)": [26, 35, 37, 39, 40, 44, 44, 52, 53, 55, 57, 64, 65, 75, 76, 78, 83, 84, 85, 86, 88, 94, 99, 107, 108, 113, 121, 124, 128, 130, 137, 141, 142, 149, 149, 161, 165, 168, 173, 176, 180, 189, 192, 195, 197, 201, 204, 208, 212, 215, 222, 225, 250, 252, 265, 267, 277, 282, 284, 286, 332, 339, 350, 352, 365, 371, 386, 390, 393, 398, 406, 410, 455, 458, 467, 469, 477, 483, 532, 533, 537, 540, 548, 552, 563, 568, 571, 572, 573, 575, 582, 586, 592, 596, 603, 607, 932, 932, 938, 941, 946, 949, 954, 958, 965, 965, 982, 984, 990, 994, 1009, 1011, 1034, 1036, 1042, 1051, 1093, 1095, 1126, 1139], "q = (1/2, 1/2, 1/2)": [28, 30, 43, 43, 45, 50, 51, 55, 58, 60, 67, 69, 71, 75, 76, 78, 85, 86, 92, 93, 99, 100, 104, 106, 110, 124, 130, 136, 140, 140, 141, 145, 155, 158, 160, 162, 169, 171, 174, 180, 184, 185, 185, 194, 195, 202, 205, 209, 214, 220, 223, 234, 237, 249, 259, 261, 272, 273, 277, 282, 319, 329, 343, 343, 349, 373, 387, 392, 396, 399, 404, 406, 460, 460, 462, 471, 473, 476, 534, 535, 540, 541, 545, 547, 566, 567, 572, 574, 576, 577, 580, 588, 597, 599, 600, 609, 932, 934, 937, 937, 942, 944, 946, 961, 963, 964, 971, 974, 980, 996, 1005, 1012, 1049, 1050, 1071, 1083, 1084, 1097, 1106, 1120], "q = (1, 0, 1/2)": [29, 29, 45, 45, 46, 46, 51, 51, 64, 64, 67, 67, 71, 71, 78, 78, 85, 85, 95, 95, 106, 106, 117, 117, 122, 122, 125, 125, 128, 128, 134, 134, 151, 151, 161, 161, 171, 171, 180, 180, 188, 188, 198, 198, 202, 202, 208, 208, 218, 218, 223, 223, 246, 246, 258, 258, 270, 270, 278, 278, 321, 321, 347, 347, 359, 359, 390, 390, 398, 398, 405, 405, 461, 461, 467, 467, 474, 474, 530, 530, 541, 541, 547, 547, 567, 567, 571, 571, 578, 578, 586, 586, 599, 599, 606, 606, 930, 930, 940, 940, 944, 944, 953, 953, 962, 962, 973, 973, 981, 981, 1012, 1012, 1050, 1050, 1076, 1076, 1090, 1090, 1117, 1117], "q = (0, 0, 1/2)": [29, 29, 44, 44, 50, 50, 54, 54, 60, 60, 69, 69, 75, 75, 78, 78, 83, 83, 95, 95, 104, 104, 109, 109, 120, 120, 125, 125, 133, 133, 141, 141, 149, 149, 164, 164, 168, 168, 176, 176, 183, 183, 195, 195, 201, 201, 205, 205, 214, 214, 235, 235, 239, 239, 264, 264, 269, 269, 284, 284, 325, 325, 344, 344, 362, 362, 388, 388, 397, 397, 404, 404, 460, 460, 470, 470, 472, 472, 536, 536, 540, 540, 544, 544, 567, 567, 573, 573, 578, 578, 580, 580, 599, 599, 604, 604, 930, 930, 940, 940, 946, 946, 954, 954, 962, 962, 973, 973, 982, 982, 1009, 1009, 1052, 1052, 1077, 1077, 1094, 1094, 1111, 1111]}, "dispersion_cm-1": {"(ζ, 0, 0)": {"ζ = 0": [0, 0, 0, 27, 36, 43, 46, 50, 51, 55, 59, 61, 61, 67, 74, 74, 79, "…", 1053, 1096, 1099, 1132, 1150], "ζ = 1/2*": [26, 30, 30, 36, 39, 42, 50, 51, 52, 57, 58, 60, 63, 73, 74, "…", 1049, 1090, 1097, 1121, 1150], "ζ = 1": [25, 34, 41, 42, 43, 44, 50, 51, 53, 56, 56, 60, 62, 64, 72, "…", 1061, 1074, 1099, 1102, 1151]}, "(0, ζ, 0)": {"ζ = 0": [0, 0, 0, 27, 43, 43, 47, 50, 50, 55, 59, 61, 61, 67, 74, 74, 79, "…", 1059, 1093, 1096, 1105, 1132], "ζ = 1/2*": [26, 26, 31, 38, 43, 44, 49, 52, 55, 55, 58, 60, 64, 70, 71, "…", 1060, 1082, 1101, 1101, 1142], "ζ = 1": [25, 34, 41, 42, 43, 44, 50, 51, 53, 56, 56, 60, 62, 64, 72, "…", 1061, 1074, 1099, 1102, 1151]}, "(0, 0, ζ)": {"ζ = 0": [0, 0, 0, 27, 36, 43, 46, 50, 51, 55, 59, 61, 61, 69, 74, 74, 79, "…", 1067, 1096, 1099, 1105, 1132], "ζ = 1/4*": [27, 29, 32, 40, 42, 47, 50, 52, 55, 58, 62, 64, 67, 73, 78, "…", 1073, 1091, 1102, 1103, 1124], "ζ = 1/2": [29, 29, 44, 44, 50, 50, 54, 54, 60, 60, 69, 69, 75, 75, 78, 78, 83, 83, 95, 95, 104, 104, 109, 109, 120, 120, 125, 125, 133, 133, "…", 1009, 1009, 1052, 1052, 1077, 1077, 1094, 1094, 1111, 1111]}}, "density_of_states": {"bin_width_cm-1": 100, "percent_of_modes": [18, 20, 12, 8, 7, 14, 1, 0, 0, 12, 6, 2]}, "mean_frequency_cm-1": 418, "mean_frequency_by_element_cm-1": {"Ag": 72, "In": 167, "P": 627, "O": 493}, "debye_temperature_of_the_mean_frequency_K": 801, "widest_gap_cm-1": 319, "branch_groups": [{"branches": 60, "range_cm-1": [0, 299], "kinetic_energy_percent": {"O": 43, "Ag": 30, "In": 18}}, {"branches": 12, "range_cm-1": [318, 416], "kinetic_energy_percent": {"O": 84}}, {"branches": 6, "range_cm-1": [450, 489], "kinetic_energy_percent": {"O": 96}}, {"branches": 6, "range_cm-1": [527, 552], "kinetic_energy_percent": {"O": 72, "P": 27}}, {"branches": 12, "range_cm-1": [562, 610], "kinetic_energy_percent": {"O": 76, "P": 22}}, {"branches": 14, "range_cm-1": [929, 996], "kinetic_energy_percent": {"O": 76, "P": 24}}, {"branches": 10, "range_cm-1": [1005, 1151], "kinetic_energy_percent": {"O": 60, "P": 40}}], "zero_point_energy_meV_per_atom": 77.7, "vibrational_free_energy_meV_per_atom": {"50 K": 77, "100 K": 74, "200 K": 61, "298 K": 42, "600 K": -53, "1000 K": -231}, "vibrational_entropy_J_per_K_mol_atoms": {"50 K": 3.2, "100 K": 8.0, "200 K": 16.2, "298 K": 22.6, "600 K": 36.6, "1000 K": 48.4}, "isochoric_heat_capacity_J_per_K_mol_atoms": {"50 K": 4.9, "100 K": 9.2, "200 K": 14.5, "298 K": 17.7, "600 K": 22.1, "1000 K": 23.8}, "isochoric_specific_heat_at_298_K_J_per_g_K": 0.421, "mean_on_site_force_constant_N_per_m": {"Ag": 45, "In": 261, "P": 953, "O": 322}, "rms_displacement_along_one_axis_at_298_K_Å": {"Ag": 0.156, "In": 0.077, "P": 0.078, "O": 0.106}, "rms_displacement_along_one_axis_at_0_K_Å": {"Ag": 0.052, "In": 0.035, "P": 0.041, "O": 0.06}, "rms_displacement_by_axis_at_298_K_Å": {"Ag": {"a": 0.133, "b": 0.194, "c": 0.142}, "In": {"a": 0.076, "b": 0.079, "c": 0.077}, "P": {"a": 0.083, "b": 0.075, "c": 0.073}, "O": {"a": 0.105, "b": 0.106, "c": 0.104}}}, "ground_state": {"method": "r²SCAN", "program": "dft", "energy_above_hull_meV_per_atom": 0, "magnetic_order": "none"}, "notes_on_the_results": {"notes": ["The zone's boundary is listed only where a wave doubles the cell. The softest mode there has 99% of its kinetic energy on Ag, and moves the atoms mostly along b. Ag moves furthest."]}, "run_times": {"this_property": ["r²SCAN single point, 285 runs: from 32 s (40 atoms, 64 k-points) to 3.8 min (80 atoms, 32 k-points) on 16 vCPUs, summing to 7.0 h.", "r²SCAN DFPT permittivity and Born charges with their ground state (40 atoms, 36 k-points, further k-points of its own for the field's response): 4.1 min on 16 vCPUs (Intel Xeon).", "phonopy, phonon spectrum and thermal properties from given force constants (40 atoms): 36 s on 4 vCPUs (Intel Xeon).", "phonopy, phonon density of states from given force constants (40 atoms): 11 s on 4 vCPUs (Intel Xeon).", "phonopy, phonon dispersion from given force constants (40 atoms): 2 s on 4 vCPUs (Intel Xeon).", "Together these used 113 vCPU-hours."]}}